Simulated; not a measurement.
{"formula": "Ba2P2S6", "space_group": "P2_1/c", "property": "point defect", "of": {"defect": "F on S's site", "site": ["S", "4e", 0.1369, 0.2054, 0.9622]}, "method": {"name": "r²SCAN+rVV10 supercell at one k-point, searched from several starting structures in PBEsol, corrected for its size, and set against HSE06's band edges", "program": "VASP 6.6.1, with our DFT code for the band edges and the permittivity, and pydefect 0.10.1 for the correction", "known_error": "Twenty donors' levels were 0.15 eV from measured ones on average, but the seven deeper than 0.1 eV were 0.4 off and the worst 1.4; formation energies were 0.5 eV off for Schottky and Frenkel pairs, nearly all in halides, and a like calculation of neutral oxygen vacancies was 0.8 eV off."}, "notes": ["Charges from +1 to −1 were calculated, in a supercell of 60 atoms whose images lie 10.1 Å apart. There, at one mean-value k-point, away from Γ, VASP relaxed 13 defect structures with PBEsol, and then, with r²SCAN+rVV10, the best at each charge that the defect held. A relaxation stops, often at its first step in the second functional, once it is predicted to gain under 4 meV more in the first or 8 meV in the second, and that gain is counted. One that runs out of steps may have up to 50 meV left. The size correction (after Kumagai and Oba) uses a static permittivity of 8.2 to 9.1 by axis. Of three sites it is on the one that is lowest at a charge of +1, by 0.02 and 0.05 eV in PBEsol. Its other charges were started only there, and on another site its levels may differ.", "The remaining notes are on the crystal's structure and ground state.", "The gap in r²SCAN+rVV10 is typically 20 to 30% too narrow, by our tests."], "caution": "Some of these results are doubtful; see the notes after them.", "values": {"host_band_gap_eV": 4.3, "stable_charges": [1, -1], "further_charges_may_be_stable": true, "transition_levels": [{"charges": "+1/-1", "above_valence_band_eV": 2.11, "below_conduction_band_eV": 2.19}], "formation_energy_with_fermi_level_at_valence_band_top_eV": {"+1": -0.63, "-1": 3.59}, "formation_energy_with_fermi_level_in_mid_gap_eV": 1.44, "growth_for_these_energies": {"favours_the_defect": "most", "chemical_potentials_from_elements_at_0_K_eV": {"F": -3.58, "S": -0.5}, "in_equilibrium_with": ["elemental P", "solid BaF₂ from the Materials Project", "solid Ba(PF₆)F (structure by analogy)"]}}, "structure": {"cell": {"a": 6.738, "b": 7.568, "c": 11.951, "beta": 123.17}, "sites": [["Ba", "4e", 0.2103, 0.0932, 0.2497], ["P", "4e", 0.1067, 0.6154, 0.061], ["S", "4e", 0.1369, 0.2054, 0.9622], ["S", "4e", 0.283, 0.7023, 0.9784], ["S", "4e", 0.3136, 0.5265, 0.2508]], "relaxed_in": "r²SCAN+rVV10", "starting_structure": "a measured one from the Crystallography Open Database"}, "ground_state": {"method": "r²SCAN+rVV10", "program": "our DFT code", "energy_above_hull_meV_per_atom": 0, "magnetic_order": "none"}, "notes_on_the_results": {"notes": ["Aligned by the mean electrostatic potential, HSE06's valence-band top lies 0.43 eV below r²SCAN+rVV10's, and its conduction-band bottom 0.29 eV above r²SCAN+rVV10's, whose gap is 3.57 eV with the supercell's settings. Unless it is said below, a deep level stays put while those edges move, so its depth changes by that edge's shift.", "The level (+1/−1) takes more than one electron at once, but there the charge 0 lies 0.09 eV higher with its hole self-trapped (and its self-interaction taken out), so near that a negative U isn't shown.", "At a charge of +1, it has 1 P at 1.67 Å, where S had 1 P at 2.03 Å, and lies 0.6 Å off the site. At a charge of −1, it has 2 Ba at 2.44 to 2.47 Å, 1 P at 2.76 Å and 1 S at 2.91 Å, where S had 1 P at 2.03 Å, and lies 1.2 Å off the site.", "The following capture's numbers are only for information, and aren't settled, since one of its two states is never stable. At a charge of 0 the defect can capture an electron from the conduction-band bottom, which frees 2.28 eV. The atoms then move, by 4.9 amu^½ Å in mass-weighted distance, and give 0.91 eV to phonons, so the emission peaks at 1.37 eV. Of that relaxation, 0.17 eV is the correction for the cell's size, mostly for the ions' polarisation beyond it. The motion and its forces are only those within the cell. By the forces that set off that motion, the phonons' mean energy is 39 meV, and so the Huang–Rhys factor is 24. That makes the band 0.44 eV wide at half its height in the cold, and 0.56 eV at 300 K. The two states' parabolas cross 0.51 eV up, which is the classical barrier to capture without light. Any error in HSE06's gap passes into these energies. This capture is at the level (0/−1), 2.02 eV above the valence-band top and 2.28 eV below the conduction-band bottom. That isn't among the levels above, since the state at a charge of 0 misses being stable by 0.09 eV where it comes nearest. In that state the hole traps itself. 39% of its orbital is on one P, with 34% in all on three S, 10% on one F and 7% on another P nearby. The first P's 2 bonds to S, of 2.08 Å, shorten by 0.07 Å, and its bond to P, of 2.18 Å, lengthens by 0.02 Å. The P moves 0.26 Å relative to those neighbours.", "With the Fermi level at the valence-band top, the formation energy is 1.57 eV at a charge of 0. By these runs that charge is never stable.", "F₂ is taken as no richer than at 1000 K and 1 bar, and all else is at 0 K. With the Fermi level less than 0.63 eV above the valence-band top, or less than 0.71 eV below the conduction-band bottom, its energy is below zero, so it would form until it had pushed the Fermi level back.", "Only the nearest neighbours are listed, so longer bonds may be left out. HSE06 often makes so wide a gap too narrow, by a few tenths of an eV or, in the widest, by over 2 eV, so levels may lie further from one edge or both than is given, and one just inside the true gap may be missed. The edges' error also passes into the formation energies of charged states, and of those with a shallow or localised carrier."]}, "run_times": {"this_property": ["Our DFT code, r²SCAN single point (20 atoms, 24 k-points): 14 s on 4 vCPUs (AMD EPYC).", "Our DFT code, r²SCAN single point (20 atoms, 72 k-points): 11 s on 16 vCPUs (AMD EPYC).", "Our DFT code, r²SCAN single point with band energies, 2 runs (20 atoms, 24 k-points): 9 s (bands at 31 k-points) and 14 s (bands at 52 k-points) on 16 vCPUs (AMD EPYC).", "Our DFT code, r²SCAN single point with band energies (20 atoms, 36 k-points, bands at 4 k-points): 16 s on 4 vCPUs (AMD EPYC).", "Our DFT code, HSE06 single point with band energies (20 atoms, 12 k-points, bands at 5 k-points): 3.0 min on 16 vCPUs (AMD EPYC).", "Our DFT code, r²SCAN DFPT Γ-point phonons, permittivity and Born charges with their ground state (20 atoms, 24 k-points, further k-points of its own for the field's response): 62 s on 16 vCPUs (AMD EPYC).", "pydefect, finite-size charge corrections, 38 runs: 2 to 4 s each on 4 vCPUs, summing to 1.8 min.", "Its runs, timed or not, include those on the perfect crystal, and any on an element, but not those behind its hull of competing phases."]}}